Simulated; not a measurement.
{"step": "cyclo[CCH2CH2CHCCH2CH2CH]* → cyclo[CCH2CH2CHCCHCH2CH]* + H*", "face": "Ir(111)", "about": "Part of a network of reactions for the thermal atomic layer deposition of Ir on itself. The slab was cut from the crystal at rev-vdW-DF2's lattice (a = 3.859 Å), and is 11.1 Å thick, with its lowest 67% of atoms held. In rev-vdW-DF2's tests of this slab with Cl, CO and an adatom, a finer k-mesh than the energies' moved an energy of adsorption by up to 0.02 eV (1.0%), a wider cell (where the site was the same) by 0.05 eV (2.3%), and more held layers by 0.06 eV (2.9%), where the percentages are of those energies' mean size.", "method": "Plane-wave PAW DFT in our DFT code. rev-vdW-DF2 made the structures and vibrations, from starts that learned potentials proposed, and r²SCAN+rVV10, optB88-vdW and RPBE are single points on those structures. optB88-vdW is close kin to rev-vdW-DF2, so their agreement shows little, and RPBE has no dispersion, so it binds large fragments too weakly. A star marks what is adsorbed. Each fragment is alone in its cell on a clean face, where a film that grows is crowded and rough. Energies are electronic, with no zero-point energy unless they say so. The slab is Ir96, with its lowest 64 atoms held, in a cell of 1.03 nm² by 27.5 Å, with a dipole correction. Its k-mesh is 2×2 shifted for structures and 3×3 shifted for energies, which are extrapolated from a Gaussian smearing of 0.2 eV. Each energy had a search for lower electronic states. rev-vdW-DF2's also tested for a magnet, and the other methods have spin only where it found one. Wavenumbers are with the slab held still, so by the reduced mass the stretch of a bond to one of its atoms is too low, by up to about half where that atom is much the lighter. Reactants and products are each at their lowest found, and apart, from runs that aren't among those timed here. Atoms count as bonded within 1.22 times the sum of their covalent radii plus 0.1 Å, and hollows of different stacking aren't told apart.", "search": "The learned potential PET-MAD began 18 scans and 40 guesses with the bonds half made, and refined the lowest, which it also tried at 24 other places. Another learned potential climbed from 32 copies of the lowest tops. DFT tried 3 of the lowest paths, and a lower one may exist. Moves between sites and conformers are taken to be faster than the step. One calculator jumped between all these structures, which is the likely cause of any warning on its trajectory's energy.", "known_errors": ["Against 15 barriers of small molecules on Ru, Rh, Ir and NiAl, derived from measurements (three are those of functionals that match molecular beams, one of them RPBE), the mean absolute error was 0.41 eV (46% of the mean size) in rev-vdW-DF2, 0.50 (55%) in r²SCAN+rVV10, 0.35 (39%) in optB88-vdW and 0.16 (18%) in RPBE. On average rev-vdW-DF2 put the 7 from the gas 0.56 eV (77%) too low, the 5 splittings on the surface 0.29 eV (31%) too low and the 3 recombinations 0.28 eV (22%) too high. In rev-vdW-DF2, 29 differences between them of over 0.2 eV (0.87 on average) were 58% off, and 86% had the right sign. So rev-vdW-DF2 missed our pass mark (0.2 eV and 25%, with differences under 50% off and 85% right in sign). RPBE met it. Trends between faces are barely tested. No measured case had a halogen, a precursor or a large ligand, or was on Mo or a silicide.", "A random 162 steps were searched again on PET-MAD alone, about three times as hard and from another seed. In rev-vdW-DF2 its top was over 0.1 eV lower (about 14% of a typical barrier) in 24, and that much higher in 11. Only 10 of the lower ones were converged saddles that lead to the products, and those were at most 0.5 eV lower.", "As a test of the program alone, VASP made r²SCAN+rVV10 single points on the same structures for 1099 steps of smaller fragments without spin. Its barriers differed from our DFT code's by a mean 0.004 eV (0.6% of their mean size), and by at most 0.03."], "outcome": "The top is a saddle that was converged on DFT's forces, with a negative curvature along its mode. DFT relaxations from its two sides gave the structures before and after it. Those could stop at 0.05 eV/Å, so either may be a shelf and no true minimum.", "top_above_the_reactants_eV": {"rev-vdW-DF2": 0.32, "r²SCAN+rVV10": 0.3, "optB88-vdW": 0.41, "RPBE": 0.4, "range": "0.11 eV, 31% of their mean size (0.11 eV without RPBE)"}, "reaction_energy_eV": {"rev-vdW-DF2": -0.38, "r²SCAN+rVV10": -0.43, "optB88-vdW": -0.33, "RPBE": -0.3, "range": "0.13 eV, 36% of their mean size (0.10 eV without RPBE)", "signs": "agree"}, "rates": {"about": "By transition-state theory, at kT/h over the highest in free energy of the top and the two sides, with no tunnelling, diffusion or count of equivalent paths. Where two fragments meet, a constant is per site, and is to be multiplied by both coverages. The adsorbate's atoms vibrate harmonically on a rigid slab, with imaginary modes and those under 50 cm⁻¹ raised to that, which understates the entropy of what is loosely bound.", "°C": [200, 300, 400], "forward": {"rev-vdW-DF2_zero_point_change_to_the_top_eV": -0.11, "rev-vdW-DF2_prefactor_over_the_top_at_300_°C_per_s": "6.4e+12", "log10_rate_constant_per_s": {"rev-vdW-DF2": [10.5, 11.0, 11.3], "r²SCAN+rVV10": [10.7, 11.1, 11.4], "optB88-vdW": [9.6, 10.2, 10.7], "RPBE": [9.7, 10.3, 10.7], "range": [1.1, 0.9, 0.7], "range_without_RPBE": [1.1, 0.9, 0.7]}}, "backward": {"rev-vdW-DF2_zero_point_change_to_the_top_eV": 0.0, "rev-vdW-DF2_prefactor_over_the_top_at_300_°C_per_s": "6.2e+12", "log10_rate_constant_per_s": {"rev-vdW-DF2": [5.3, 6.6, 7.6], "r²SCAN+rVV10": [5.0, 6.4, 7.4], "optB88-vdW": [5.0, 6.3, 7.3], "RPBE": [5.4, 6.7, 7.6], "range": [0.4, 0.4, 0.3], "range_without_RPBE": [0.3, 0.3, 0.3]}}}, "in_rev-vdW-DF2": {"apart": {"cyclo[CCH2CH2CHCCH2CH2CH]*": "C to 2 Ir (×2); C to 1 Ir (×2)", "cyclo[CCH2CH2CHCCHCH2CH]*": "C to 2 Ir (×2); C to 1 Ir (×3)", "H*": "H to 1 Ir"}, "along_the_path": {"before": {"eV_against_the_top_on_the_structures_mesh": -0.35, "parting_C7–H9_Å": 1.13, "bonded": "C to 2 Ir (×2); C to 1 Ir (×2)"}, "top": {"eV_against_the_top_on_the_structures_mesh": 0.0, "parting_C7–H9_Å": 1.51, "bonded": "C to 2 Ir (×2); C to 1 Ir (×3); H to 1 Ir"}, "after": {"eV_against_the_top_on_the_structures_mesh": -0.57, "parting_C7–H9_Å": 2.69, "bonded": "C to 2 Ir (×2); C to 1 Ir (×3); H to 3 Ir"}}, "at_the_top": {"bonds_to_the_slab_Å": {"C1–Ir(s)": [2.07, 2.11], "C2–Ir(s)": [2.17], "C7–Ir(s)": [2.34], "H9–Ir(s)": [1.64], "C10–Ir(s)": [2.04, 2.1], "C11–Ir(s)": [2.22]}, "own_bonds_Å": {"C1–C2": 1.49, "C2–C4": 1.53, "C4–C7": 1.53, "C7–C10": 1.5, "C10–C11": 1.5, "C11–C13": 1.53, "C1–C16": 1.52, "C13–C16": 1.54}, "bader_charge_e": -0.35, "bader_charges_e": {"C1": -0.22, "C2": -0.08, "C4": 0.05, "C7": -0.06, "C10": -0.21, "C11": -0.07, "C13": 0.04, "C16": 0.03}, "work_function_eV": {"clean": 5.75, "with_it": 4.4}, "d_band_centre_of_the_bonded_atoms_when_clean_eV": -2.13, "largest_move_of_a_slab_atom_Å": 0.21, "wavenumbers_cm-1": "734i 152 193 207 237 256 282 342 376 408 439 452 492 514 541 621 658 709 777 807 839 857 911 922 944 975 983 1000 1061 1089 1104 1120 1139 1154 1176 1200 1230 1253 1259 1302 1312 1382 1402 1422 2041 2664 2865 2890 2906 2907 2927 2932 2963 2964", "structure_Å": "C1 0.00 0.00 1.66; C2 1.29 -0.61 2.08; H3 1.16 -1.57 2.62; C4 2.19 0.32 2.90; H5 3.14 -0.18 3.12; H6 1.70 0.52 3.87; C7 2.48 1.67 2.24; H8 3.03 2.34 2.92; H9 3.86 1.48 1.66; C10 1.36 2.43 1.58; C11 0.12 3.02 2.15; H12 0.29 4.00 2.64; C13 -0.62 2.10 3.13; H14 0.03 2.02 4.02; H15 -1.55 2.58 3.46; C16 -0.96 0.68 2.63; H17 -1.14 0.01 3.50; H18 -1.97 0.74 2.13; Ir(s) -0.76 -1.11 0.08; Ir(s) 0.57 1.24 0.05; Ir(s) 2.01 -1.16 0.12; Ir(s) 3.37 1.25 0.11; Ir(s) 1.98 3.62 0.03; Ir(s) -0.77 3.60 0.21"}}, "run_times": ["a search for a fragment's poses with the learned potential PET-MAD (114 atoms): 779 s on 16 vCPUs (AMD EPYC).", "a search for a step's saddles with the learned potential PET-MAD (114 atoms): 562 s on 16 vCPUs (AMD EPYC).", "rev-vdW-DF2 search for a saddle and its ends in our DFT code, with the learned potential PET-MAD choosing the steps, 2 runs (114 atoms): 849 to 1,177 s each on 16 vCPUs (AMD EPYC).", "rev-vdW-DF2 relaxation of a slab in our DFT code (96 atoms): 58 s on 16 vCPUs (AMD EPYC).", "rev-vdW-DF2 single point on a slab in our DFT code, with a search for lower electronic states, 3 runs (96 to 114 atoms): 30 to 633 s each on 16 vCPUs (AMD EPYC).", "r²SCAN+rVV10 single point on a slab in our DFT code, with a search for lower electronic states, 2 runs (96 to 114 atoms): 206 to 295 s each on 16 vCPUs (AMD EPYC).", "optB88-vdW single point on a slab in our DFT code, with a search for lower electronic states, 2 runs (96 to 114 atoms): 52 to 100 s each on 16 vCPUs (AMD EPYC).", "RPBE single point on a slab in our DFT code, with a search for lower electronic states, 2 runs (96 to 114 atoms): 39 to 91 s each on 16 vCPUs (AMD EPYC).", "searches for saddles and their ends with a learned potential, and not DFT (114 atoms): 16 s on one shared H100.", "rev-vdW-DF2 force constants of an adsorbate by finite differences in our DFT code, 3 runs (114 atoms): 974 to 1,084 s each on 16 vCPUs (AMD EPYC)."]}